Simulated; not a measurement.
{"formula": "VW4Si10", "space_group": "I4/mmm", "property": "phonon-limited electrical resistivity", "method": {"name": "Harmonic phonons and their coupling to the electrons by linear response in r²SCAN, without spin–orbit coupling, and then the Boltzmann equation, whose result our own script scales to the converged plasma energy", "program": "dft", "known_error": "In our tests it gave 0.35 to 1.6 times the measured resistivities of 37 compounds, and typically 0.85 times."}, "notes": ["The mesh of phonons stands for a supercell 16 Å wide. The electrons' smearing of 0.4 eV, with which the phonons were calculated, can hide a weak charge-density wave. For the sums over the Fermi surface, the phonons and their coupling were interpolated onto a much denser mesh.", "The resistivity that is given without an axis is the inverse of the conductivity's mean over directions, the mean free path is a mean too, and the plasma energy a root mean square.", "Spin–orbit coupling is left out, which may matter with W.", "In our tests on 20 superconductors, λ in r²SCAN was typically 1.5 times the value inferred from experiment."], "caution": "Some of these results are doubtful; see the notes after them.", "values": {"resistivity_300K_microohm_cm": 22, "resistivity_by_axis_300K_microohm_cm": {"a": 18, "c": 38}, "resistivity_rise_300K_percent_per_K": 0.42, "resistivity_77K_microohm_cm": 1.7, "resistivity_of_8nm_wire_along_best_of_three_axes_300K_microohm_cm": 44, "current_weighted_mean_free_path_300K_nm": 22, "drude_lifetime_300K_fs": 30, "electronic_thermal_conductivity_by_wiedemann_franz_300K_W_per_m_K": 34, "plasma_energy_eV": 2.7, "plasma_energy_by_axis_eV": {"a": 3.0, "c": 2.1}, "root_mean_square_fermi_speed_1e6_m_per_s": 0.48, "states_of_both_spins_at_fermi_level_per_eV_per_atom": 0.16, "electron_phonon_coupling_lambda": 0.17, "transport_electron_phonon_coupling": 0.17, "phonon_energy_below_which_half_of_the_transport_coupling_lies_meV": 35, "phonon_energy_below_which_half_of_the_resistivity_at_77K_lies_meV": 19}, "structure": {"cell": {"a": 3.193, "c": 38.979}, "sites": [["V", "2a", 0, 0, 0], ["W", "4e", 0, 0, 0.1998], ["W", "4e", 0, 0, 0.4004], ["Si", "4e", 0, 0, 0.0651], ["Si", "4e", 0, 0, 0.1323], ["Si", "4e", 0, 0, 0.267], ["Si", "4e", 0, 0, 0.3336], ["Si", "4e", 0, 0, 0.4684]], "relaxed_in": "r²SCAN", "starting_structure": "a guess, made by putting other elements into another crystal's structure, and relaxing or resizing it with learned potentials"}, "ground_state": {"method": "r²SCAN", "program": "dft", "energy_above_hull_meV_per_atom": 10, "magnetic_order": "none"}, "notes_on_the_results": {"notes": ["The density of states is averaged over much less than 0.1 eV, and a mean over that range differs from it.", "In μΩ cm, the resistivity is 1207 times the transport coupling, λ_tr, over the square of the plasma energy in eV, times 0.87 for how fully 300 K excites the phonons, and times 0.93 for the rest: the current favours the states that scatter least, and the bands change within kT of the Fermi level. The rise with temperature and the value at 77 K are by Ziman's formula, which at 77 K lay 10 to 80% above the full Boltzmann equation in our tests.", "The wire is a square one along a, the best of three directions at right angles, whose walls scatter every electron diffusely. Wires in other directions may differ: in our two tests on cubic metals, they gave up to 7% more in NiAl, and about twice as much in ReO₃.", "The mean free path isn't scaled to the converged plasma energy, and its convergence with the mesh for the Fermi surface wasn't checked. With an eighth of the points on the mesh for the Fermi surface, the resistivity comes out 2% lower, and changes by up to 2% along single directions, and the wire's differs by 2%. The full mesh's density of states is within 3% of the converged one. The phonons' own mesh wasn't refined. The phonons were calculated directly at none of the wavevectors that would double the primitive cell, so an instability there could be missed."]}, "run_times": {"this_property": ["r²SCAN single point, 2 runs (15 atoms): 7 s (49 k-points) and 17 s (484 k-points) on 4 vCPUs (Intel Xeon).", "r²SCAN relaxation (15 atoms, 225 k-points, 4 steps): 6 s on 16 vCPUs (Intel Xeon).", "r²SCAN DFPT electron–phonon coupling with its ground state, Boltzmann resistivity and Eliashberg equations (15 atoms, 200 k-points, 25-point q-mesh, 5,400-point fine k- and q-mesh): 96 min on 60 vCPUs (Intel Xeon).", "Together these used 97 vCPU-hours."]}}